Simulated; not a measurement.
{"formula": "Fe(SeO4)F", "space_group": "C2/c", "property": "lattice thermal conductivity", "of": {"temperature_K": 600}, "method": {"name": "the phonons' Boltzmann equation with three-phonon, four-phonon and isotope scattering but none by spins, and wave-like tunnelling between branches, on forces from r²SCAN+U", "program": "The DFT code, phono3py 4.13 and FourPhonon 1.3, with our own scripts for the force constants", "known_error": "In our test of r²SCAN near 300 K on 7 crystals with such strongly damped phonons, it was typically a factor of 1.4 from the measured value, and mostly too low. None of those was a metal or a magnet, or held hydrogen."}, "notes": ["The crystal is taken as perfectly ordered, and any mixing of its elements on one kind of site, as in a solid solution, would usually lower the conductivity, and greatly if their masses differ widely.", "The conductivity is a mean over directions, for the perfect lattice as it is at 0 K, whether or not that survives to this temperature.", "The force constants were fitted to the forces in 50 randomly displaced supercells, with Born charges found by perturbation theory with PBEsol+U, on the crystal as relaxed in that, with a U of 3.5 eV on Fe.", "The forces are those of the antiferromagnetic state that was calculated, at 0 K. Heat that the spins carry is left out, and so is their scattering of phonons. That scattering would lower the lattice's part, above all where the spins are disordered. In our test at 300 K, MnF₂, MnO and MnTe, and NiO and Fe₂O₃ with a U, came out at 0.7 to 1.4 times their measured conductivities, but Cr₂O₃ at 3.4 times.", "The strongest bonds set the cubic forces' share, which says little of a loosely held atom.", "The carriers' medians are weighted by the heat that each mode carries, and that of the free path needn't be the product of the other two. These medians follow whichever modes still carry the heat, so more scattering can raise them.", "The carriers' speed along a direction is only its part that way, and the figures that name no direction are of the mean.", "Branches are counted from the lowest at each wavevector.", "The phonons' mesh has 686 wavevectors, and a listed mode's share of the heat is that of all its equivalent wavevectors together. The modes nearest Γ also stand for the longer waves that the mesh misses, so their shares, and those of the lowest frequencies, depend on the mesh. The four-phonon rates are sampled at random, so the lifetime and share of a mode that is scattered mostly that way can be far off.", "Tunnelling between branches is in the conductivity, and is left out of the shares of the heat and of the medians.", "An element's sites are numbered in the order in which the structure lists them.", "The heat capacity and the diffusivity too are the vibrations' alone.", "Wavevectors q are in the reciprocal axes of the conventional cell.", "The remaining notes are on the crystal's structure and ground state.", "In our tests on oxides, the gap in r²SCAN with a U missed measured ones by 0.5 eV on average, and was about as often too wide as too narrow.", "r²SCAN+U can choose the wrong magnetic order, or give one to a crystal that really has none."], "caution": "Some of these results are doubtful; see the notes after them.", "values": {"conductivity_W_per_m_K": 2.0, "conductivity_by_axis_W_per_m_K": {"a": 2.5, "b": 1.2, "c": 2.3}, "principal_conductivities_W_per_m_K": [1.2, 2.3, 2.5], "isotopically_pure_conductivity_W_per_m_K": 2.0, "conductivity_in_100_nm_grains_W_per_m_K": 1.8, "conductivity_by_axis_within_one_100_nm_grain_W_per_m_K": {"a": 2.2, "b": 1.1, "c": 2.2}, "frequency_below_which_heat_is_carried_in_100_nm_grains_cm-1": {"50%": 78, "90%": 326}, "percent_of_heat_by_the_lowest_three_branches_in_100_nm_grains": 56, "lattice_thermal_diffusivity_mm2_per_s": 0.69, "isochoric_heat_capacity_MJ_per_m3_K": 2.93, "heat_carriers": {"median_free_path_nm": 3.7, "median_speed_km_per_s": 2.8, "median_lifetime_ps": 1.4, "percent_of_heat_capacity_that_carries_half_the_heat": 1.5}, "heat_carriers_along_the_best_direction": {"median_speed_km_per_s": 2.4, "median_lifetime_ps": 1.7, "percent_of_heat_capacity_that_carries_half_the_heat": 0.6}, "heat_carriers_along_the_worst_direction": {"median_speed_km_per_s": 1.5, "median_lifetime_ps": 1.5, "percent_of_heat_capacity_that_carries_half_the_heat": 0.85}, "frequency_below_which_heat_is_carried_cm-1": {"50%": 67, "90%": 319}, "percent_of_heat_by_frequency_cm-1": {"0 to 50": 34, "50 to 100": 31, "100 to 150": 9, "150 to 200": 4, "200 to 250": 5, "250 to 300": 5, "300 to 350": 6, "350 to 400": 2, "over 400": 4}, "percent_of_heat_by_branch": {"1": 19, "2": 29, "3": 14, "4": 5, "5": 3, "6": 2, "7 to 42": 29}, "modes_that_carry_the_most_heat": [{"branch": 2, "at": "q = (0, 1/7, 1/7)", "equivalent_wavevectors": 4, "frequency_cm-1": 35, "speed_km_per_s": 4.7, "lifetime_ps": 7.5, "percent_of_heat": 2.4}, {"branch": 2, "at": "q = (0, 0, 1/7)", "equivalent_wavevectors": 2, "frequency_cm-1": 28, "speed_km_per_s": 5.2, "lifetime_ps": 9.4, "percent_of_heat": 2.2}, {"branch": 1, "at": "q = (1/7, 0, 0)", "equivalent_wavevectors": 2, "frequency_cm-1": 21, "speed_km_per_s": 2.8, "lifetime_ps": 29, "percent_of_heat": 2.1}, {"branch": 2, "at": "q = (1/7, 0, −1/7)", "equivalent_wavevectors": 2, "frequency_cm-1": 30, "speed_km_per_s": 5.0, "lifetime_ps": 9.2, "percent_of_heat": 2.0}, {"branch": 3, "at": "q = (1/7, 1/7, −1/7)", "equivalent_wavevectors": 4, "frequency_cm-1": 51, "speed_km_per_s": 5.1, "lifetime_ps": 4.7, "percent_of_heat": 1.8}, {"branch": 2, "at": "q = (0, 1/7, 0)", "equivalent_wavevectors": 2, "frequency_cm-1": 20, "speed_km_per_s": 3.0, "lifetime_ps": 21, "percent_of_heat": 1.6}, {"branch": 3, "at": "q = (1/7, 0, −1/7)", "equivalent_wavevectors": 2, "frequency_cm-1": 44, "speed_km_per_s": 5.7, "lifetime_ps": 5.5, "percent_of_heat": 1.6}, {"branch": 2, "at": "q = (1/7, 1/7, −1/7)", "equivalent_wavevectors": 4, "frequency_cm-1": 35, "speed_km_per_s": 4.1, "lifetime_ps": 6.0, "percent_of_heat": 1.5}], "heat_capacity_weighted_anharmonic_linewidth_percent_of_frequency": 6.6, "that_linewidth_without_four_phonon_scattering_percent": 4.3, "cubic_forces_at_classical_thermal_displacements_percent_of_harmonic": 23, "four_phonon_percent_of_heat_carrying_phonons_scattering": 30, "tunnelling_percent_of_conductivity": 31}, "structure": {"cell": {"a": 7.587, "b": 7.308, "c": 7.513, "beta": 120.13}, "sites": [["Fe", "4a", 0, 0, 0], ["Se", "4e", 0, 0.3881, 0.25], ["O", "8f", 0.0185, 0.2639, 0.4416], ["O", "8f", 0.1975, 0.4757, 0.8385], ["F", "4e", 0, 0.9303, 0.25]], "relaxed_in": "r²SCAN+U (U = 2.5 eV on Fe)", "starting_structure": "a calculated one, made by putting other elements into a structure from the Materials Project or the Crystallography Open Database and relaxing it with the learned potential PET-OMat"}, "ground_state": {"method": "r²SCAN+U", "program": "dft", "energy_above_hull_meV_per_atom": 0, "magnetic_order": "antiferromagnetic"}, "notes_on_the_results": {"notes": ["The direction of the lowest principal value lies along b.", "The conductivity would be 40% higher without four-phonon scattering, and unchanged in the relaxation-time approximation.", "Our own correction for the longest sound waves, which phono3py's mesh samples poorly, gives 8% of the conductivity.", "The grains' walls are taken to scatter every phonon. The conductivity in grains includes 0.62 W/(m K) of tunnelling, which was calculated again with the walls' scattering added to the modes' widths. The values by axis within one grain include tunnelling.", "Tunnelling isn't calculated again for the mean values without four-phonon scattering and with one isotope of each element, but is held at 0.62 W/(m K).", "By the fitted force constants, the lowest optical mode at Γ is 77 cm⁻¹, with 59% of its kinetic energy on O (30% on O2 and 29% on O1), 24% on Se and 18% on F; and the lowest mode of the waves that double the cell, at q = (1/2, 1/2, 0), is 46 cm⁻¹, with 35% of its kinetic energy on Fe, 32% on O (17% on O1 and 15% on O2) and 23% on Se. A mode can be low because its atoms are heavy, so these shares needn't show which atom is held most loosely.", "At 600 K its phonons are strongly damped. Heat then also shifts their frequencies, which is left out, and can change the value by a third or more.", "A separate calculation of its harmonic spectrum, by frozen waves, found no imaginary mode at its own wavevectors."]}, "run_times": {"this_property": ["Drawing of randomly displaced supercells: 2 s on 4 vCPUs (Intel Xeon).", "r²SCAN+U single point, 54 runs (spin-polarised): from 14 s (84 atoms, 2 k-points) to 88 s (140 atoms, 2×2×2 k-mesh) on 16 vCPUs (AMD EPYC), summing to 33 min.", "PBEsol+U single point (28 atoms, 36 k-points, spin-polarised): 17 s on 4 vCPUs (AMD EPYC).", "PBEsol+U single point (28 atoms, 5×5×5 k-mesh, spin-polarised): 17 s on 16 vCPUs (AMD EPYC).", "PBEsol+U relaxation (28 atoms, 36 k-points, spin-polarised, 6 steps): 18 s on 16 vCPUs (AMD EPYC).", "PBEsol+U single point with band energies, 3 runs (28 atoms, 5×5×5 k-mesh, spin-polarised): from 18 s (bands at 11 k-points) to 34 s (bands at 75 k-points) on 16 vCPUs (AMD EPYC), summing to 72 s.", "PBEsol+U DFPT permittivity and Born charges with their ground state (28 atoms, 48 k-points, further k-points of its own for the field's response, spin-polarised): 90 s on 16 vCPUs (AMD EPYC).", "phono3py and FourPhonon, phonon Boltzmann transport with three-phonon scattering and randomly sampled four-phonon processes, after a fit of force constants to given forces (14 atoms, 686 three-phonon q-points): 6.3 min on 16 vCPUs (AMD EPYC).", "Together these used 11 vCPU-hours."]}}